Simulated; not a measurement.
{"formula": "Ba3CeHf2O9", "space_group": "P-3m1", "property": "orbital make-up of the electronic states", "method": {"name": "r²SCAN, with Löwdin's projections of the states", "program": "our DFT code", "known_error": "In our tests on 61 crystals, our DFT code and VASP agreed within 0.05 eV on a centre and 1 point on a share nine times in ten, but another choice of orbitals often changes a share by 10 to 60% of itself, and typically moves a centre by 0.1 eV, or by 0.3 for an early metal's d and 0.7 for a metal's p."}, "notes": ["Our DFT code projects the states on free atoms' orbitals, made orthogonal by Löwdin's method, and our own script averages over energy, so counts and shares are approximate.", "A shell's centre is the mean energy of the middle 80% of its filled states, over all its element's atoms, and its marks are the means around their 10% and 90% points. Its count includes its share of the bonds, so a formally empty shell has one too.", "What a shell has below the lowest energy that is counted, as in the 2s bands of N, O and F, is left out, so its count can be short.", "Energies are from the valence-band top, and states are counted down to −12 eV, or −17 for Ba 5p. A shell may have gaps between its marks, so its centre is a mean and needn't be a level. Weight in a distant band can pull a mark far out, and the centre too.", "The shares of the highest filled and the lowest empty state are means over any states that are degenerate with them. Those within 0.3 eV can differ, since a flatter band nearby can outweigh that state.", "The rest of the states lies in shells that aren't named, such as most elements' outer s, or in no orbital, as between the atoms. Most metals' empty p shells aren't projected on, so their neighbours' counts and shares take in part of that weight.", "The empty d shell of Ba is projected on for the shares, and not for the counts.", "The d shells of Ba and Ce are wide enough to take in part of the neighbours' states, so their weight in the filled states can be too high.", "These states are calculated without spin–orbit coupling, which would split Ba 5p, Ce 4f and Hf 5d.", "The remaining notes are on the crystal's structure and ground state.", "The gap in r²SCAN is typically 20 to 30% too narrow, by our tests."], "structure": {"cell": {"a": 6.025, "c": 7.403}, "sites": [["Ba", "1a", 0, 0, 0], ["Ba", "2d", "1/3", "2/3", 0.3306], ["Ce", "1b", 0, 0, 0.5], ["Hf", "2d", "1/3", "2/3", 0.8414], ["O", "3e", 0.5, 0, 0], ["O", "6i", 0.1726, 0.8274, 0.6765]], "relaxed_in": "r²SCAN", "starting_structure": "a calculated one from the Alexandria database"}, "values": {"filled_shells": {"Ba 5p": {"electrons_per_atom": 5.9, "centre_eV": -10.88, "lower_mark_eV": -11.1, "upper_mark_eV": -10.3}, "Ce 5d": {"electrons_per_atom": 1.6, "centre_eV": -2.44, "lower_mark_eV": -5.5, "upper_mark_eV": -1.3}, "Ce 4f": {"electrons_per_atom": 0.9, "centre_eV": -1.1, "lower_mark_eV": -2.3, "upper_mark_eV": -0.4}, "Hf 5d": {"electrons_per_atom": 1.8, "centre_eV": -2.64, "lower_mark_eV": -4.2, "upper_mark_eV": -1.6}, "O 2p": {"electrons_per_atom": 5.0, "centre_eV": -1.58, "lower_mark_eV": -3.2, "upper_mark_eV": -0.3}}, "shares_within_0.3_eV_of_the_valence_band_top_percent": {"O 2p": 93, "Ba 5d": 1, "Ce 4f": 1, "the rest": 4}, "shares_within_0.3_eV_of_the_conduction_band_bottom_percent": {"Ce 4f": 98, "O 2p": 1, "Ba 5d": 1}, "shares_of_the_highest_filled_state_percent": {"O 2p": 93, "Ce 4f": 1, "the rest": 6}, "shares_of_the_lowest_empty_state_percent": {"Ce 4f": 99, "Ba 5d": 1}}, "ground_state": {"method": "r²SCAN", "program": "our DFT code", "energy_above_hull_meV_per_atom": 20, "magnetic_order": "none"}, "notes_on_the_results": {"notes": ["The highest energy at which Ba 5p holds most of the states is −10.61 eV, and the next band begins 0.90 eV above that."]}, "run_times": {"this_property": ["Our DFT code, r²SCAN single point with density of states, 2 runs (15 atoms, 100 k-points, 968-point k-mesh for the density of states): 23 to 25 s each on 16 vCPUs (Intel Xeon).", "Of these, the runs added for the analysis of the shells (methods run: r²SCAN) used 6.1 vCPU-minutes.", "Of these, the runs added for the analysis of the band edges (methods run: r²SCAN) used 6.7 vCPU-minutes.", "A calculation may also rest on runs that weren't added for it."]}}